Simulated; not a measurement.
{"formula": "Nd3InC", "space_group": "Pm-3m", "property": "Seebeck coefficient against doping and temperature", "of": {"carriers": "holes"}, "method": {"name": "Boltzmann equation at a constant relaxation time, on HSE06's bands without spin–orbit coupling, as our own script fitted them to its levels and r²SCAN's", "program": "Our DFT code and BoltzTraP2 26.3.1", "known_error": "In our tests on five undoped semimetals at 300 K, it had the wrong sign in two, and missed the measured coefficients by 8 to 79 μV/K, while it gave another, Fe₂VAl, a false gap of about 1 eV. In later tests with our DFT code on ScAs and WSi₂, whose bands overlap by over 1 eV, it had the right signs, and missed their small coefficients by up to 7 μV/K. Our only test on a doped crystal whose bands overlap by over 0.1 eV in r²SCAN was Cu₃SbSe₄, which is really a semiconductor, and there it missed measured coefficients by up to 370 μV/K. Those tests were with spin–orbit coupling."}, "notes": ["BoltzTraP2 interpolated the bands from 225 k-points that symmetry leaves distinct, and misses further points near the edges by about 3 meV.", "Each mass is that of one parabolic band with as many holes and the same conductivity or Seebeck coefficient. Those are of the holes alone, and count the undoped crystal's own among them.", "While one sign of carrier conducts, the coefficient depends on how the relaxation time changes with energy, and not on its length. The second set of values has scattering in proportion to the density of states, which in doped crystals missed measurements by more, nearly always falling short, and sometimes had the wrong sign. Among undoped semimetals it had the measured sign in CoSi, NbP, NbAs, TaAs and ScAs, but on r²SCAN's bands not in Fe₂VAl.", "Doping only moves the Fermi level in the static crystal's bands, which is crude at 10²¹ per cm³. Phonon drag and polarons are left out, and whether the crystal can be so doped or so heated isn't calculated.", "The remaining notes are on the crystal's structure and ground state.", "Nd is calculated as trivalent, with its 4f electrons held in the core, so their moment and levels are left out. Its PAW file is pslibrary's, regenerated with an added f projector that was set by agreement with VASP."], "caution": "Some of these results are doubtful; see the notes after them.", "structure": {"cell": {"a": 5.132}, "sites": [["Nd", "3c", 0, 0.5, 0.5], ["In", "1a", 0, 0, 0], ["C", "1b", 0.5, 0.5, 0.5]], "relaxed_in": "r²SCAN", "starting_structure": "a measured one from the Crystallography Open Database"}, "values": {"net_doping_per_cm3": [1e+18, 1e+19, 1e+20, 1e+21], "seebeck_coefficient_microvolt_per_K": {"300 K": [41, 49, 111, 62], "600 K": [50, 52, 74, 111], "900 K": [50, 51, 64, 121]}, "seebeck_coefficient_with_scattering_by_density_of_states_microvolt_per_K": {"300 K": [29, 33, 62, 36], "600 K": [-3, -1, 15, 54], "900 K": [-21, -20, -12, 36]}, "conductivity_over_relaxation_time_1e18_per_ohm_m_s": {"300 K": [9.0, 9.1, 11, 55], "600 K": [23, 23, 24, 54], "900 K": [37, 37, 37, 57]}, "undoped_seebeck_coefficient_microvolt_per_K": {"300 K": 40, "600 K": 49, "900 K": 50}, "undoped_seebeck_coefficient_with_scattering_by_density_of_states_microvolt_per_K": {"300 K": 29, "600 K": -3, "900 K": -21}, "undoped_conductivity_over_relaxation_time_1e18_per_ohm_m_s": {"300 K": 9.0, "600 K": 23, "900 K": 37}, "undoped_carriers_of_each_sign_per_cm3": {"300 K": 8.5e+19, "600 K": 2.4e+20, "900 K": 4.2e+20}, "fermi_level_below_the_valence_band_top_eV": {"300 K": [0.03, 0.03, 0.05, 0.16], "600 K": [0.03, 0.03, 0.05, 0.15], "900 K": [0.02, 0.02, 0.03, 0.12]}, "conductivity_mass_in_electron_masses": {"300 K": [0.44, 0.44, 0.43, 0.51], "600 K": [0.49, 0.49, 0.49, 0.55], "900 K": [0.57, 0.57, 0.58, 0.62]}, "seebeck_mass_in_electron_masses": {"300 K": [2.5, 2.5, 2.5, 2.1], "600 K": [2.3, 2.3, 2.3, 2.4], "900 K": [2.5, 2.5, 2.5, 2.5]}, "highest_power_factor_over_relaxation_time_1e10_W_per_m_K2_s": {"300 K": 31, "600 K": 67, "900 K": 84}, "doping_at_that_power_factor_per_cm3": {"300 K": 4e+20, "600 K": 1e+21, "900 K": 1e+21}, "seebeck_coefficient_at_that_power_factor_microvolt_per_K": {"300 K": 113, "600 K": 111, "900 K": 121}, "overlap_of_these_bands_eV": 0.01}, "ground_state": {"method": "r²SCAN", "program": "our DFT code", "energy_above_hull_meV_per_atom": 0, "magnetic_order_without_4f_moments": "none"}, "notes_on_the_results": {"notes": ["The bands are r²SCAN's, corrected by a fit to HSE06's own levels at 96 k-points. Near the edges the fit misses a point that is left out of it by about 29 meV, on average.", "The bands have an overlap of 0.01 eV, against an overlap of 0.26 eV in r²SCAN. A narrow gap or an overlap can change much with the method, and these results with it. The 4f electrons of Nd are held in the core. That leaves out their moments, which would scatter the carriers, and their levels, which may lie in the gap and trap them.", "Within 0.3 eV of their top, the valence bands have maxima at Γ (one valley) and at R (one valley, shared by 3 bands, 0.04 eV lower). Near the valence band's top the fit misses one of HSE06's own levels by 73 meV, so a valley there may be only the fit's, and the holes' masses and coefficients may be well off. Near the conduction band's bottom the fit misses one of HSE06's own levels by 58 meV. Valleys with a barrier of under 15 meV between them count as one.", "These bands leave out spin–orbit coupling, which our DFT code can't give with the PAW files that we made to hold 4f in the core. It would change the coefficient wherever it splits or moves a band's edge. In VASP's r²SCAN, the bands have an overlap of 0.18 eV with it, and an overlap of 0.27 eV without.", "If the real crystal has a gap, even HSE06 may leave it too narrow or closed, since the structure was relaxed without one, which can move the bonds that set it.", "The undoped crystal's own electrons and holes change the coefficient by 10 μV/K or more up to 10²⁰ per cm³ at 300 K, up to 10²¹ at 600 K and up to 10²¹ at 900 K, and the second set's often at heavier doping and lower temperature too. Those values hang on the overlap, and on giving electrons and holes the same relaxation time.", "The undoped values hang on the overlap, and the coefficient above all on the assumption that electrons and holes have the same relaxation time. At 600 and 900 K the two sets disagree even in its sign, so the bands alone don't settle it.", "The highest power factor is sought among the dopings of 10¹⁷ to 10²¹ per cm³ that give the coefficient the carriers' own sign, and leave the Fermi level within 0.5 eV of the overlap. At 600 and 900 K it is still rising at one of those limits.", "The remaining notes are on the crystal's structure and ground state.", "Learned potentials relaxed some other structures of this formula and put them higher, and DFT didn't calculate them, so one may still be lower."]}, "run_times": {"this_property": ["Our DFT code, r²SCAN single point with band energies, 6 runs (5 atoms, 500 k-points): from 8 s (bands at 8 k-points) to 12 s (bands at 219 k-points) on 4 vCPUs (AMD EPYC), summing to 57 s.", "Gaussian-process model of a hybrid's correction to the bands, 5 runs: 1 to 2 s each on 4 vCPUs (AMD EPYC), summing to 9 s.", "Our DFT code, HSE06 single point with band energies, 4 runs (5 atoms, 54 k-points, light settings): from 1.7 min (bands at 20 k-points) to 2.9 min (bands at 28 k-points) on 16 vCPUs (AMD EPYC), summing to 9.1 min.", "BoltzTraP2, band interpolation and Boltzmann transport (5 atoms, 8 bands, 225 irreducible k-points): 7 s on 4 vCPUs (AMD EPYC).", "BoltzTraP2, band interpolation and search for valleys (5 atoms, 8 bands, 225 irreducible k-points): 7 s on 4 vCPUs (AMD EPYC).", "Together these used 2.5 vCPU-hours."]}}